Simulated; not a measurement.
{"formula": "WRu2Pt4", "space_group": "C2/m", "property": "electric field gradients and quadrupole couplings", "method": {"name": "r²SCAN", "program": "dft", "known_error": "These runs use's own PAW data, which differ from the ground state's."}, "notes": ["The gradients are for atoms at rest. Vzz is the tensor's principal value of largest size. A coupling is the size of eQVzz/h, for the isotope's tabulated quadrupole moment Q (Stone, IAEA, INDC(NDS)-0833, 2021). A site's number counts its element's sites in the structure's order.", "Spin–orbit coupling is left out, which can move the gradients at and beside W and Pt. In our tests it moved some heavy elements' by next to nothing, and Bi's in Bi₂Se₃ by over half."], "caution": "Some of these results are doubtful; see the notes after them.", "values": {"sites": {"W": {"Vzz_1e21_V_per_m2": 6.05, "asymmetry": 0.01}, "Ru": {"Vzz_1e21_V_per_m2": 1.91, "asymmetry": 0.5, "isotope": "101Ru", "quadrupole_coupling_size_MHz": 21.2, "highest_NQR_line_MHz": 6.09}, "Pt1": {"Vzz_1e21_V_per_m2": 3.41, "asymmetry": 0.2, "Vzz_axis": "along c"}, "Pt2": {"Vzz_1e21_V_per_m2": -1.7, "asymmetry": 0.34, "Vzz_axis": "at 46° to its shortest bond (to Ru)"}}}, "structure": {"cell": {"a": 8.635, "b": 3.888, "c": 6.242, "beta": 98.96}, "sites": [["W", "2a", 0, 0, 0], ["Ru", "4i", 0.2882, 0, 0.8693], ["Pt", "4i", 0.1468, 0, 0.4207], ["Pt", "4i", 0.4334, 0, 0.2762]], "relaxed_in": "r²SCAN", "starting_structure": "a calculated one from the Alexandria database"}, "ground_state": {"method": "r²SCAN", "program": "dft", "energy_above_hull_meV_per_atom": 64, "magnetic_order": "none"}, "notes_on_the_results": {"notes": ["At Pt2, a coarser mesh of k-points changes the gradient by 6%.", "By Löwdin's projections in the DFT code, Pt1's d orbitals hold 8.91 electrons, and dxy + dx²−y² − (dxz + dyz)/2 − dz² is +0.02, with z along the axis of Vzz; Pt2's d orbitals hold 8.85 electrons, and dxy + dx²−y² − (dxz + dyz)/2 − dz² is 0.00, with z along the axis of Vzz. These counts move charge from anions to cations, so they compare only between sites with like neighbours, and to about 0.03 electron. A positive imbalance makes Vzz more positive, but uneven p orbitals, which aren't counted, often outweigh it.", "The gradient at Pt1 and Pt2 is what is left of large parts that cancel.", "At W and Ru, a coarser mesh of k-points may change the gradient by up to a quarter, or by 0.04 × 10²¹ V/m² where it is small.", "We haven't compared a gradient at W, Pt1 and Pt2 with measurement, so the known error doesn't cover it."]}, "run_times": {"this_property": ["r²SCAN single point with electric field gradients (7 atoms, 4,032 k-points): 2.0 min on 16 vCPUs (Intel Xeon).", "r²SCAN single point with electric field gradients on a coarser k-mesh as a check (7 atoms, 1,920 k-points): 1.9 min on 4 vCPUs (Intel Xeon).", "r²SCAN single point (7 atoms, 864 k-points): 47 s on 4 vCPUs (AMD EPYC).", "Together these used 43 vCPU-minutes."]}}